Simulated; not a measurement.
{"formula": "Ca4(CN2)N2", "space_group": "Pnma", "property": "relaxed structure and formation energy", "method": {"name": "r²SCAN", "program": "dft", "known_error": "On compounds other than oxides and halides in our tests, it missed measured formation enthalpies by 0.06 eV per atom and volumes by 1.6% on average. Its competing phases and elements may have used any of our builds. Put on one zero, their energies agreed within 0.13 meV per atom in nine of ten, but about one magnetic run in fifty ended in another state."}, "notes": ["A learned potential took the relaxation's first steps, and DFT finished it. No distortion of lower symmetry was looked for, except any that an order of spins or orbitals brings, so the crystal may be unstable against one.", "The hull is built from a list of measured and predicted phases of these elements, in the same method. Most of those were relaxed by a learned potential and then loosely by DFT, which in a few left the potential's cell as it was.", "A label such as Ca1 counts that element's sites, in the structure's order.", "The formation energy is relative to fcc Ca, graphite and N₂ molecules.", "Our list of phases has no other structure of this formula, so none was compared.", "The gap in r²SCAN is typically 20 to 30% too narrow, by our tests."], "structure": {"cell": {"a": 11.414, "b": 3.555, "c": 13.841}, "sites": [["Ca", "4c", 0.1133, 0.25, 0.1718], ["Ca", "4c", 0.1403, 0.25, 0.7605], ["Ca", "4c", 0.3764, 0.25, 0.8845], ["Ca", "4c", 0.3797, 0.25, 0.46], ["C", "4c", 0.3603, 0.25, 0.0873], ["N", "4c", 0.2332, 0.25, 0.3154], ["N", "4c", 0.2672, 0.25, 0.0423], ["N", "4c", 0.4543, 0.25, 0.1318], ["N", "4c", 0.5003, 0.25, 0.6167]], "relaxed_in": "r²SCAN", "before_relaxation": {"source": "a calculated one from the Materials Project", "space_group": "Pnma", "cell": {"a": 11.421, "b": 3.564, "c": 13.921}, "sites": [["Ca", "4c", 0.1155, 0.25, 0.1703], ["Ca", "4c", 0.1386, 0.25, 0.7605], ["Ca", "4c", 0.3763, 0.25, 0.8829], ["Ca", "4c", 0.3797, 0.25, 0.4595], ["C", "4c", 0.3612, 0.25, 0.0864], ["N", "4c", 0.2341, 0.25, 0.3143], ["N", "4c", 0.2687, 0.25, 0.0404], ["N", "4c", 0.4544, 0.25, 0.132], ["N", "4c", 0.499, 0.25, 0.6162]]}}, "values": {"formation_energy_eV_per_atom": -1.01, "energy_above_hull_meV_per_atom": 0, "cohesive_energy_eV_per_atom": 4.91, "band_gap_eV": 2.14, "gap_is_direct": false, "least_direct_gap_eV": 2.16, "density_g_per_cm3": 2.7, "volume_Å3_per_atom": 15.6, "magnetic_order": "none", "dimensions_of_bonding": 3, "is_polar": false, "nearest_neighbours_Å": {"C–N": 1.23, "Ca–N": 2.33}, "neighbours": {"Ca1": "5 N (4 at 2.33 to 2.51 and 1 at 3.27 Å) and 1 Ca at 3.23 Å", "Ca2": "5 N (1 at 2.33, 2 at 2.41 and 2 at 2.74 Å) and 2 C at 2.98 Å", "Ca3": "5 N (2 at 2.38, 1 at 2.52 and 2 at 2.64 Å) and 1 C at 2.81 Å", "Ca4": "6 N at 2.48 to 2.70 Å [CaN₆ octahedron, angles 83 to 94°]", "C": "2 N at 1.23 and 1.24 Å (179° apart) and 4 Ca (1 at 2.81, 2 at 2.98 and 1 at 3.05 Å)", "N1 and N4": "6 Ca at 2.33 to 2.61 Å", "N2": "1 C at 1.23 Å and 4 Ca (1 at 2.51, 1 at 2.52 and 2 at 2.70 Å)", "N3": "1 C at 1.24 Å and 5 Ca (2 at 2.64, 2 at 2.74 and 1 at 3.27 Å)"}, "shortest_distances_of_other_pairs_Å": {"Ca–Ca": 3.2}, "lowest_mixture_of_other_formulas": [{"formula": "Ca11(CN2)2N6", "space_group": "P4_2/mnm", "share_of_atoms": 0.852, "formation_energy_eV_per_atom": -0.995, "structure_is_from": "the Materials Project"}, {"formula": "CaCN2", "space_group": "R-3m", "share_of_atoms": 0.148, "formation_energy_eV_per_atom": -1.025, "structure_is_from": "the Materials Project"}], "energy_above_that_mixture_meV_per_atom": -11}, "measured": ["The measured highest infrared-active phonon that isn't an LO mode is 1986 cm⁻¹, by infrared absorption, on a powder in a KBr pellet (Reckeweg and DiSalvo, Zeitschrift für Naturforschung B, 2008)."], "notes_on_the_results": {"notes": ["Through its 5 to 6 N, each Ca shares edges with 7 to 11 Ca, and corners with 4 to 8 Ca (Ca–N–Ca 95 to 175°). That count leaves out C.", "The relaxed crystal is itself among the listed phases, one from the Materials Project, and the Materials Project or the COD lists a sample in its space group.", "No moments survive from a start with parallel spins.", "The band gap is indirect, from the zone-boundary point k = (0.5, 0, 0) to Γ. At their nearest, the two edges' k-points lie 0.28 Å⁻¹ apart. The least direct gap lies at Γ. Here k is in the reciprocal axes of the conventional cell."]}, "run_times": {"relaxation_and_ground_state": ["The learned potential PET-MAD, first guess at the structure, which DFT may not use (36 atoms): 13 s on 4 vCPUs (AMD EPYC).", "r²SCAN single point, 2 runs (36 atoms): 16 s (84 k-points) and 22 s (20 k-points, spin-polarised) on 16 vCPUs (AMD EPYC).", "r²SCAN relaxation (36 atoms, 20 k-points, 7 steps): 19 s on 16 vCPUs (AMD EPYC).", "r²SCAN single point with band energies, 2 runs (36 atoms, 20 k-points): 16 s (bands at 20 k-points) and 25 s (bands at 65 k-points) on 16 vCPUs (AMD EPYC).", "Together these used 27 vCPU-minutes."]}}